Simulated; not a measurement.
{"material": "LaGa₂ on 4H-SiC(000-1)", "family": "contacts to silicon carbide", "design": {"semiconductor": "4H-SiC", "face": "(000-1)", "contact": "LaGa2"}, "name": "LaGa₂ on 4H-SiC(000-1)", "semiconductor": "4H-SiC", "semiconductor_face": "(000-1)", "contact": "LaGa2", "contact_structure": "relaxed from COD 8101139", "contact_space_group": "P6/mmm", "spin": "none, so any magnetic order is left out", "terminating_element": null, "segregated_element": null, "method": "Periodic cells of alternating semiconductor and contact, each with two interfaces and its own orientation of the contact, which takes the strain. The learned potential PET-MAD chose each cell's endings and arrangement. Our DFT code then relaxed all but the semiconductor's middle in r²SCAN (PAW, 480 eV). A barrier joins r²SCAN's Fermi level to the bulk's HSE06 band edges through the electrostatic potential in that middle, with spin–orbit coupling in the valence edge. It is the named face's, and the interface energy is the mean of that face's and the opposite one's. The interface energy is against the bulk semiconductor and the strained contact, whose strain energy is the learned potential's, at the chemical potentials given, which are in the middle of any range that is left free, and against the pure element for any added atoms. That with no reservoir has each cell at the potentials that favour it least, of those that the two crystals allow. A relaxation has settled once its forces are under 0.12 eV/Å and the next step promises under 0.03 eV, or once they are under 0.35 eV/Å and two steps have gained under 0.03 eV.", "check_against_measurements": {"summary": "This method failed its comparison with measurements on such contacts. Against 8 published barriers of cleanly laid or reacted contacts on bare 6H-SiC, it was 0.39 eV off (root mean square), and 0.18 eV too high on average. Seven more, on oxygen-covered 3C-SiC, were 0.71 eV too low. Over all 15, the difference between two contacts was 0.51 eV off, which is worse than the 0.41 eV of predicting none, and had the right sign in only 12 of 23 pairs that differ by 0.2 eV or more. Most compounds, and interface energies, are unchecked. The calculated gaps are 0.11 to 0.14 eV under the measured ones in Hara's thesis (Kyoto University). So these values are this method's, and aren't known to be a real contact's.", "properties": {}}, "notes": ["with one cell, the barrier is that of the arrangement found, and another search could give a different one", "on this polar face the barrier is rough, as the potential's slope in the semiconductor's middle is followed in a straight line to the face", "every interface is clean and at 0 K; the search lets the outer 3 to 4 Å of each crystal mix, which for a reactive metal can take up most or all of the contact, as that may be only 11 Å thick", "the search is short and can miss the lowest arrangement, and the barriers have no image lowering or band bending", "the k-mesh is shifted to leave out the zone's centre, so states at a band's very edge aren't sampled; a negative barrier means that the Fermi level lies in the band, and its size is rough", "VASP supplied the band edges' small steps from the k-mesh to the true extrema, and the spin–orbit shift", "the search could add or remove outer atoms, so the element that meets the contact needn't be the one that usually ends this face"], "electron_barrier_eV": 2.32, "hole_barrier_eV": 0.82, "hse06_band_gap_eV": 3.14, "interface_energy_J_per_m2": 1.78, "interface_energy_with_no_reservoir_J_per_m2": 2.47, "values_are": "means over the cells", "cells_without_a_result": 0, "barrier_standard_error_eV": 0.27, "barrier_standard_error_is": "from the 0.27 eV by which such a contact's cells usually scatter", "chemical_potentials_against_the_elements_eV": {"Si": -0.36, "C": -0.36, "La": -1.23, "Ga": -0.62}, "cells": [{"contact_face": "(0001)", "contact_strains_percent": [-5.3, -5.3], "area_angstrom2": 57.4, "formula": "C63Ga24La16Si63", "electron_barrier_eV": 2.32, "hole_barrier_eV": 0.82, "interface_energy_J_per_m2": 1.78, "rough_electron_barrier_at_the_opposite_face_eV": 1.63, "k_mesh": [4, 4, 1], "largest_force_eV_per_angstrom": 0.092, "relaxation_settled": true, "thickest_mixed_layer_angstrom": 0.0, "contact_atoms": 40, "contact_atoms_over_3.6_angstrom_from_the_semiconductors": 32, "structure_from_the_learned_potential": {"lattice_angstrom": [[6.152, 5.327, 0.0], [-7.689, 2.664, 0.0], [-4.655, -1.758, 39.422]], "species": ["Ga", "Ga", "Ga", "Ga", "Ga", "Ga", "Ga", "Ga", "La", "La", "La", "La", "Si", "Si", "Si", "Si", "Si", "Si", "Si", "C", "C", "C", "C", "C", "C", "C", "Si", "Si", "Si", "Si", "Si", "Si", "Si", "C", "C", "C", "C", "C", "C", "C", "Si", "Si", "Si", "Si", "Si", "Si", "Si", "C", "C", "C", "C", "C", "C", "C", "Si", "Si", "Si", "Si", "Si", "Si", "Si", "C", "C", "C", "C", "C", "C", "C", "Si", "Si", "Si", "Si", "Si", "Si", "Si", "C", "C", "C", "C", "C", "C", "C", "Si", "Si", "Si", "Si", "Si", "Si", "Si", "C", "C", "C", "C", "C", "C", "C", "Si", "Si", "Si", "Si", "Si", "Si", "Si", "C", "C", "C", "C", "C", "C", "C", "Si", "Si", "Si", "Si", "Si", "Si", "Si", "C", "C", "C", "C", "C", "C", "C", "Si", "Si", "Si", "Si", "Si", "Si", "Si", "C", "C", "C", "C", "C", "C", "C", "La", "La", "La", "La", "Ga", "Ga", "Ga", "Ga", "Ga", "Ga", "Ga", "Ga", "La", "La", "La", "La", "Ga", "Ga", "Ga", "Ga", "Ga", "Ga", "Ga", "Ga", "La", "La", "La", "La"], "cartesian_positions_angstrom": [[-4.596, 2.644, -15.456], [-0.727, 1.316, -15.409], [-1.525, 5.283, -15.408], [2.308, 3.991, -15.41], [-0.746, 7.493, -15.173], [3.121, 6.215, -15.186], [-3.857, 4.877, -15.178], [0.018, 3.529, -15.061], [4.635, 4.428, -13.1], [1.491, 1.564, -13.01], [-2.427, 3.247, -13.013], [0.996, 5.788, -13.022], [-4.61, 2.666, -10.494], [-3.092, 5.326, -10.429], [-1.526, 7.985, -10.428], [3.087, 5.349, -10.429], [-1.444, 2.615, -10.321], [-0.092, 5.283, -10.331], [1.539, 2.777, -10.329], [-3.048, 3.524, -9.839], [1.501, 6.211, -9.841], [-6.136, 3.596, -9.842], [-1.522, 0.858, -9.734], [-1.575, 6.225, -9.738], [3.1, 3.587, -9.739], [0.001, 3.56, -9.648], [-3.067, 3.545, -7.907], [1.526, 6.216, -7.908], [-6.147, 3.568, -7.909], [-1.533, 0.877, -7.857], [-1.553, 6.222, -7.86], [3.087, 3.566, -7.86], [0.0, 3.556, -7.804], [-3.083, 1.776, -7.277], [-4.608, 4.439, -7.279], [-0.0, 7.114, -7.28], [1.546, 4.454, -7.244], [0.006, 1.767, -7.244], [-1.552, 4.445, -7.244], [4.613, 4.443, -7.225], [0.004, 1.771, -5.349], [1.543, 4.448, -5.349], [-4.613, 4.438, -5.366], [4.615, 4.441, -5.342], [-3.079, 1.779, -5.365], [-1.544, 4.441, -5.349], [0.004, 7.107, -5.366], [-6.148, 3.55, -4.726], [3.076, 3.548, -4.723], [-3.079, 3.552, -4.726], [-1.533, 6.218, -4.723], [-1.541, 0.892, -4.724], [0.001, 3.553, -4.726], [1.539, 6.221, -4.726], [-6.152, 3.552, -2.832], [3.076, 3.552, -2.832], [-3.076, 3.552, -2.832], [-1.538, 6.215, -2.832], [-1.538, 0.888, -2.832], [0.0, 3.552, -2.832], [1.538, 6.215, -2.832], [-4.614, 2.664, -2.209], [-3.076, 5.327, -2.209], [-1.538, 2.664, -2.209], [0.0, 5.327, -2.209], [0.0, 0.0, -2.209], [1.538, 2.664, -2.209], [3.076, 5.327, -2.209], [-4.614, 2.664, -0.315], [-3.076, 5.327, -0.315], [-1.538, 2.664, -0.315], [0.0, 5.327, -0.315], [0.0, 0.0, -0.315], [1.538, 2.664, -0.315], [3.076, 5.327, -0.315], [-6.152, 3.552, 0.315], [3.076, 3.552, 0.315], [-3.076, 3.552, 0.315], [-1.538, 6.215, 0.315], [-1.538, 0.888, 0.315], [0.0, 3.552, 0.315], [1.538, 6.215, 0.315], [-6.152, 3.552, 2.203], [3.076, 3.552, 2.203], [-3.076, 3.552, 2.203], [-1.538, 6.215, 2.203], [-1.538, 0.888, 2.203], [0.0, 3.552, 2.203], [1.538, 6.215, 2.203], [0.0, 1.776, 2.826], [1.538, 4.44, 2.826], [-4.614, 4.44, 2.826], [4.614, 4.44, 2.826], [-3.076, 1.776, 2.826], [-1.538, 4.44, 2.826], [0.0, 7.103, 2.826], [0.001, 1.776, 4.728], [1.536, 4.44, 4.727], [-4.614, 4.438, 4.728], [4.613, 4.436, 4.727], [-3.074, 1.776, 4.726], [-1.538, 4.439, 4.733], [-0.001, 7.104, 4.728], [-6.152, 3.551, 5.356], [3.071, 3.55, 5.349], [-3.079, 3.548, 5.355], [-1.538, 6.218, 5.355], [-1.536, 0.883, 5.348], [0.002, 3.549, 5.356], [1.539, 6.217, 5.349], [-1.531, 0.886, 7.246], [1.532, 6.219, 7.246], [3.072, 3.541, 7.246], [-6.152, 3.549, 7.262], [-3.083, 3.546, 7.261], [0.005, 3.544, 7.261], [-1.538, 6.22, 7.261], [-1.539, 2.654, 7.842], [0.005, 5.327, 7.842], [3.075, 5.324, 7.841], [-3.082, 5.328, 7.843], [0.002, 0.009, 7.877], [-4.625, 2.657, 7.878], [1.545, 2.652, 7.879], [3.077, 5.324, 9.734], [-1.566, 2.66, 9.758], [0.013, 5.302, 9.759], [-3.063, 5.347, 9.76], [-0.018, 0.022, 9.812], [-4.628, 2.632, 9.813], [1.566, 2.665, 9.815], [-1.535, 6.206, 10.319], [-3.072, 3.554, 10.324], [-0.01, 3.551, 10.324], [3.095, 3.55, 10.426], [1.528, 6.194, 10.428], [-1.55, 0.902, 10.429], [-6.153, 3.549, 10.502], [-4.0, 4.147, 12.487], [-0.098, 2.459, 12.489], [-0.586, 6.682, 12.496], [3.049, 5.32, 12.566], [-3.076, 6.212, 14.672], [-2.349, 2.224, 14.677], [0.742, 4.848, 14.678], [-6.177, 3.541, 14.815], [-1.562, 4.428, 14.924], [2.29, 3.104, 14.993], [-4.635, 1.756, 14.997], [-0.805, 0.434, 15.0], [3.057, 5.321, 17.154], [-0.788, 6.646, 17.156], [-0.024, 2.663, 17.159], [-3.856, 3.992, 17.157], [-3.1, 6.21, 19.326], [0.747, 4.876, 19.329], [-6.176, 3.545, 19.318], [-2.331, 2.212, 19.326], [-0.792, 0.437, 19.644], [-4.638, 1.77, 19.639], [2.284, 3.099, 19.642], [-1.562, 4.434, 19.642], [3.055, 5.331, 21.795], [-0.78, 6.656, 21.797], [-0.018, 2.661, 21.796], [-3.866, 3.989, 21.797]]}, "structure_relaxed_in_r2scan": {"lattice_angstrom": [[6.152, 5.327, 0.0], [-7.689, 2.664, 0.0], [-4.637, -1.768, 39.553]], "species": ["Ga", "Ga", "Ga", "Ga", "Ga", "Ga", "Ga", "Ga", "La", "La", "La", "La", "Si", "Si", "Si", "Si", "Si", "Si", "Si", "C", "C", "C", "C", "C", "C", "C", "Si", "Si", "Si", "Si", "Si", "Si", "Si", "C", "C", "C", "C", "C", "C", "C", "Si", "Si", "Si", "Si", "Si", "Si", "Si", "C", "C", "C", "C", "C", "C", "C", "Si", "Si", "Si", "Si", "Si", "Si", "Si", "C", "C", "C", "C", "C", "C", "C", "Si", "Si", "Si", "Si", "Si", "Si", "Si", "C", "C", "C", "C", "C", "C", "C", "Si", "Si", "Si", "Si", "Si", "Si", "Si", "C", "C", "C", "C", "C", "C", "C", "Si", "Si", "Si", "Si", "Si", "Si", "Si", "C", "C", "C", "C", "C", "C", "C", "Si", "Si", "Si", "Si", "Si", "Si", "Si", "C", "C", "C", "C", "C", "C", "C", "Si", "Si", "Si", "Si", "Si", "Si", "Si", "C", "C", "C", "C", "C", "C", "C", "La", "La", "La", "La", "Ga", "Ga", "Ga", "Ga", "Ga", "Ga", "Ga", "Ga", "La", "La", "La", "La", "Ga", "Ga", "Ga", "Ga", "Ga", "Ga", "Ga", "Ga", "La", "La", "La", "La"], "cartesian_positions_angstrom": [[-4.627, 2.639, -15.506], [-0.755, 1.312, -15.477], [-1.568, 5.274, -15.454], [2.263, 3.988, -15.467], [-0.772, 7.483, -15.271], [3.104, 6.205, -15.276], [-3.892, 4.883, -15.254], [-0.018, 3.528, -15.134], [4.607, 4.424, -12.99], [1.402, 1.501, -12.924], [-2.513, 3.302, -12.928], [1.039, 5.776, -12.935], [-4.614, 2.66, -10.504], [-3.102, 5.309, -10.427], [-1.509, 7.967, -10.427], [3.078, 5.369, -10.423], [-1.388, 2.573, -10.362], [-0.149, 5.257, -10.346], [1.557, 2.834, -10.359], [-3.027, 3.5, -9.863], [1.473, 6.2, -9.855], [-6.132, 3.617, -9.865], [-1.512, 0.842, -9.717], [-1.59, 6.219, -9.711], [3.113, 3.598, -9.719], [0.007, 3.553, -9.625], [-3.056, 3.537, -7.922], [1.519, 6.207, -7.916], [-6.147, 3.575, -7.923], [-1.529, 0.866, -7.848], [-1.56, 6.222, -7.844], [3.097, 3.57, -7.848], [0.004, 3.552, -7.796], [-3.084, 1.768, -7.284], [-4.599, 4.435, -7.288], [0.001, 7.118, -7.284], [1.548, 4.45, -7.234], [0.009, 1.765, -7.235], [-1.549, 4.439, -7.235], [4.616, 4.441, -7.199], [0.006, 1.769, -5.346], [1.544, 4.448, -5.345], [-4.609, 4.435, -5.369], [4.614, 4.441, -5.33], [-3.08, 1.776, -5.368], [-1.546, 4.439, -5.346], [0.003, 7.11, -5.368], [-6.145, 3.551, -4.726], [3.075, 3.546, -4.72], [-3.079, 3.548, -4.726], [-1.532, 6.217, -4.72], [-1.541, 0.893, -4.72], [0.001, 3.552, -4.725], [1.537, 6.221, -4.726], [-6.152, 3.552, -2.832], [3.076, 3.552, -2.832], [-3.076, 3.552, -2.832], [-1.538, 6.215, -2.832], [-1.538, 0.888, -2.832], [0.0, 3.552, -2.832], [1.538, 6.215, -2.832], [-4.614, 2.664, -2.209], [-3.076, 5.327, -2.209], [-1.538, 2.664, -2.209], [0.0, 5.327, -2.209], [0.0, 0.0, -2.209], [1.538, 2.664, -2.209], [3.076, 5.327, -2.209], [-4.614, 2.664, -0.315], [-3.076, 5.327, -0.315], [-1.538, 2.664, -0.315], [0.0, 5.327, -0.315], [0.0, 0.0, -0.315], [1.538, 2.664, -0.315], [3.076, 5.327, -0.315], [-6.152, 3.552, 0.315], [3.076, 3.552, 0.315], [-3.076, 3.552, 0.315], [-1.538, 6.215, 0.315], [-1.538, 0.888, 0.315], [0.0, 3.552, 0.315], [1.538, 6.215, 0.315], [-6.152, 3.552, 2.203], [3.076, 3.552, 2.203], [-3.076, 3.552, 2.203], [-1.538, 6.215, 2.203], [-1.538, 0.888, 2.203], [0.0, 3.552, 2.203], [1.538, 6.215, 2.203], [0.0, 1.776, 2.826], [1.538, 4.44, 2.826], [-4.614, 4.44, 2.826], [4.614, 4.44, 2.826], [-3.076, 1.776, 2.826], [-1.538, 4.44, 2.826], [0.0, 7.103, 2.826], [0.001, 1.776, 4.724], [1.537, 4.441, 4.722], [-4.614, 4.438, 4.724], [4.613, 4.438, 4.722], [-3.075, 1.776, 4.722], [-1.538, 4.44, 4.729], [-0.001, 7.105, 4.724], [-6.152, 3.552, 5.354], [3.072, 3.552, 5.348], [-3.079, 3.549, 5.353], [-1.539, 6.219, 5.353], [-1.537, 0.885, 5.348], [0.003, 3.551, 5.352], [1.54, 6.218, 5.348], [-1.53, 0.891, 7.238], [1.531, 6.221, 7.238], [3.074, 3.543, 7.238], [-6.152, 3.552, 7.251], [-3.083, 3.55, 7.25], [0.005, 3.547, 7.25], [-1.537, 6.223, 7.251], [-1.536, 2.657, 7.842], [0.004, 5.333, 7.842], [3.076, 5.328, 7.847], [-3.084, 5.329, 7.843], [0.004, 0.013, 7.877], [-4.626, 2.662, 7.877], [1.546, 2.654, 7.877], [3.076, 5.327, 9.724], [-1.568, 2.668, 9.74], [0.011, 5.301, 9.741], [-3.058, 5.351, 9.743], [-0.028, 0.02, 9.797], [-4.619, 2.627, 9.795], [1.567, 2.68, 9.797], [-1.546, 6.207, 10.327], [-3.064, 3.548, 10.333], [-0.004, 3.565, 10.333], [3.095, 3.555, 10.452], [1.529, 6.196, 10.451], [-1.552, 0.904, 10.452], [-6.153, 3.552, 10.533], [-4.098, 4.249, 12.377], [-0.132, 2.332, 12.385], [-0.453, 6.697, 12.401], [3.061, 5.331, 12.537], [-3.062, 6.222, 14.701], [-2.364, 2.242, 14.718], [0.751, 4.815, 14.695], [-6.174, 3.532, 14.863], [-1.542, 4.438, 14.98], [2.329, 3.096, 15.087], [-4.627, 1.734, 15.073], [-0.796, 0.452, 15.068], [3.066, 5.32, 17.233], [-0.788, 6.64, 17.214], [-0.016, 2.658, 17.211], [-3.847, 3.975, 17.215], [-3.108, 6.197, 19.66], [0.742, 4.869, 19.657], [-6.188, 3.537, 19.632], [-2.341, 2.204, 19.677], [-0.797, 0.427, 19.441], [-4.638, 1.763, 19.424], [2.284, 3.093, 19.432], [-1.558, 4.426, 19.461], [3.045, 5.318, 21.896], [-0.8, 6.638, 21.894], [-0.041, 2.64, 21.872], [-3.895, 3.979, 21.895]]}}], "notes_on_the_results": {"notes": ["the search could add or remove atoms at the chemical potentials given, as if from a reservoir, and the interface energy includes what that gained; had the two crystals been their only source, with pure elements left over, the same cells would give 2.47 J/m², or less if those elements reacted in turn"]}, "run_times": ["structure search with the learned potential PET-MAD (166 atoms): 781 s on 16 vCPUs (AMD EPYC).", "r²SCAN relaxation in our DFT code (166 atoms): 243 s on 16 vCPUs (Intel Xeon).", "r²SCAN single point in our DFT code (166 atoms): 755 s on 16 vCPUs (Intel Xeon)."]}